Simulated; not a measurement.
{"formula": "CsCaErBr6", "space_group": "P312", "property": "electric field gradients and quadrupole couplings", "method": {"name": "r²SCAN+rVV10", "program": "our DFT code", "known_error": "In our tests on 74 crystals, 83 quadrupole couplings of various elements lay typically 10% from the measured ones, and within 25% four times in five, though small ones can be far off."}, "notes": ["The gradients are for atoms at rest. Vzz is the tensor's principal value of largest size. A coupling is the size of eQVzz/h, for the isotope's tabulated quadrupole moment Q (Stone, IAEA, INDC(NDS)-0833, 2021).", "Any hyperfine field from the 4f moments of Er is left out.", "The remaining notes are on the crystal's structure and ground state.", "Er is calculated as trivalent, with its 4f electrons held in the core, so their moment and levels are left out. Its PAW file is pslibrary's, regenerated with an added f projector that was set by agreement with VASP.", "The gap in r²SCAN+rVV10 is usually too narrow, but the 4f levels that are left out, above all Pr's and Tb's, can really lie inside a wide gap, and make the real one narrower still."], "caution": "Some of these results are doubtful; see the notes after them.", "values": {"sites": {"Cs": {"Vzz_1e21_V_per_m2": -2.73, "asymmetry": 0.0, "isotope": "133Cs", "quadrupole_coupling_size_MHz": 0.226, "highest_NQR_line_MHz": 0.049}, "Ca": {"Vzz_1e21_V_per_m2": 0.092, "asymmetry": 0.0, "isotope": "43Ca", "quadrupole_coupling_size_MHz": 0.09, "highest_NQR_line_MHz": 0.019}, "Er": {"Vzz_1e21_V_per_m2": null}, "Br": {"Vzz_1e21_V_per_m2": -7.1, "asymmetry": 0.98, "isotope": "79Br", "quadrupole_coupling_size_MHz": 53.0, "highest_NQR_line_MHz": 30.5}}}, "structure": {"cell": {"a": 7.345, "c": 7.737}, "sites": [["Cs", "1a", 0, 0, 0], ["Ca", "1d", "1/3", "2/3", 0.5], ["Er", "1f", "2/3", "1/3", 0.5], ["Br", "6l", 0.3822, 0.0115, 0.7104]], "relaxed_in": "r²SCAN+rVV10", "starting_structure": "a calculated one from the Alexandria database"}, "ground_state": {"method": "r²SCAN+rVV10", "program": "our DFT code", "energy_above_hull_meV_per_atom": 30, "magnetic_order_without_4f_moments": "none"}, "notes_on_the_results": {"notes": ["In 10²¹ V/m², Vzz comes out as −1.97 (asymmetry 0.00) at Er. That isn't given as a value, since the 4f electrons are frozen as a round shell, which leaves out their own gradient.", "By Löwdin's projections, Br's p orbital along the axis of Vzz holds 1.87 electrons, and the two across it 1.79 each on average. These counts move charge from anions to cations, so they compare only between sites with like neighbours, and to about 0.03 electron. In our tests an imbalance of under 0.2 electron followed the gradient poorly.", "Where the asymmetry is near 1, Vzz's sign and axis say little."]}, "run_times": {"this_property": ["Our DFT code, r²SCAN+rVV10 single point with electric field gradients (9 atoms, 5×5×5 k-mesh): 32 s on 4 vCPUs (Intel Xeon).", "Our DFT code, r²SCAN+rVV10 single point (9 atoms, 5×5×5 k-mesh): 39 s on 4 vCPUs (Intel Xeon).", "Together these used 4.7 vCPU-minutes."]}}